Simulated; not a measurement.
{"formula": "Co2RuZnN", "space_group": "P4/mmm", "property": "Mössbauer parameters", "of": {"nucleus": "99Ru"}, "method": {"name": "r²SCAN", "program": "dft", "known_error": "In our tests its isomer shifts missed 11 measured ones by 0.06 mm/s on average, of a range of 1.9."}, "notes": ["The parameters are for atoms at rest. Velocities are for the γ ray of 89.4 keV. The coupling is eQVzz, for the excited level's tabulated quadrupole moment Q of +231 mb (Stone, IAEA, INDC(NDS)-0833, 2021).", "The hyperfine field rests on the calculated magnetic order, leaves out its orbital and dipolar parts, which can be as large, and isn't given as a value. In our tests on two oxides, with parallel spins, it was 0.9 and 2.9 times the measured one.", "The isomer shift is against Ru metal, from the density at the nucleus by a straight line that is fitted to the measured shifts of 11 sites. Four of those are complex ions, which we calculated in salts of our own choice. We haven't compared this nucleus's calculated couplings with measured ones.", "The gradients are those of the magnetic state, whose order, uneven filling of the orbitals or slight distortion can give a site a gradient or an asymmetry that the structure's symmetry forbids.", "The remaining notes are on the crystal's structure and ground state.", "r²SCAN can give a metal moments that are too large, or that the real one lacks, and can choose the wrong order."], "values": {"sites": {"Ru": {"isomer_shift_mm_per_s": -0.5, "quadrupole_coupling_mm_per_s": 0.14, "Vzz_1e21_V_per_m2": 1.8, "asymmetry": 0, "Vzz_axis": "along c (towards a neighbouring N)", "contact_hyperfine_field_T": null}}}, "structure": {"cell": {"a": 3.743, "c": 3.96}, "sites": [["Co", "2e", 0, 0.5, 0.5], ["Ru", "1a", 0, 0, 0], ["Zn", "1c", 0.5, 0.5, 0], ["N", "1b", 0, 0, 0.5]], "relaxed_in": "r²SCAN", "starting_structure": "a calculated one from the Alexandria database"}, "ground_state": {"method": "r²SCAN", "program": "dft", "energy_above_hull_meV_per_atom": 48, "magnetic_order": "antiferromagnetic"}, "notes_on_the_results": {"notes": ["At Ru the calculation gives a contact hyperfine field of zero.", "By Löwdin's projections, Ru's d orbitals hold 7.49 electrons, and dxy + dx²−y² − (dxz + dyz)/2 − dz² is +0.79, with z along the axis of Vzz. These counts move charge from anions to cations, so they compare only between sites with like neighbours, and to about 0.03 electron. A positive imbalance makes Vzz more positive, but uneven p orbitals, which aren't counted, often outweigh it."]}, "run_times": {"this_property": ["r²SCAN single point with electric field gradients, 2 runs (10 atoms, spin-polarised): 43 s (1,690 k-points) and 45 s (3,388 k-points) on 16 vCPUs (AMD EPYC).", "r²SCAN single point (10 atoms, 784 k-points, spin-polarised): 62 s on 4 vCPUs (AMD EPYC).", "Together these used 28 vCPU-minutes."]}}